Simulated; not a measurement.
{"formula": "BaLa4Ti4O15", "space_group": "P3c1", "property": "spin–orbit splittings at the band edges", "method": {"name": "r²SCAN with spin–orbit coupling", "program": "dft", "known_error": "In our tests on 11 semiconductors with no atom heavier than tellurium, r²SCAN's split-off energies were typically 5% under the measured ones (in Carrier and Wei, arXiv:cond-mat/0403409), while its gaps are usually too narrow, and its spin splittings have had only one test against measurement (Sakano et al., arXiv:1205.3005)."}, "notes": ["The bands, and so the gap, were made self-consistent with spin–orbit coupling, with no atom moved.", "Coordinates of k are in the reciprocal axes of the conventional cell.", "The remaining notes are on the crystal's structure and ground state.", "In a wide-gap oxide of Ti, V, Nb, Ta, Mo or W, the gap in r²SCAN is typically 0 to 15% below the measured edge of absorption, by our tests."], "structure": {"cell": {"a": 5.579, "c": 22.579}, "sites": [["Ba", "2a", 0, 0, 0.0006], ["La", "2a", 0, 0, 0.1833], ["La", "2b", "1/3", "2/3", 0.0716], ["La", "2b", "1/3", "2/3", 0.3979], ["La", "2c", "2/3", "1/3", 0.291], ["Ti", "2a", 0, 0, 0.3419], ["Ti", "2b", "1/3", "2/3", 0.2384], ["Ti", "2c", "2/3", "1/3", 0.1341], ["Ti", "2c", "2/3", "1/3", 0.4482], ["O", "6d", 0.0055, 0.4792, 0.4839], ["O", "6d", 0.11, 0.334, 0.2903], ["O", "6d", 0.3344, 0.0894, 0.0994], ["O", "6d", 0.336, 0.1177, 0.8852], ["O", "6d", 0.4406, 0.0026, 0.6957]], "relaxed_in": "r²SCAN", "starting_structure": "a calculated one from the Materials Project"}, "values": {"r²SCAN_gap_without_the_coupling_eV": 3.4, "r²SCAN_gap_with_the_coupling_eV": 3.39, "valence_top_at": "near k = (0.12, 0.08, 0)", "conduction_bottom_at": "Γ", "valence_spin_splitting_meV": 10, "conduction_spin_splitting_meV": 0}, "measured": ["Measured on BaLa4Ti4O15 (P-3c1): band gap 3.85 eV (powder, diffuse reflectance onset)."], "ground_state": {"method": "r²SCAN", "program": "dft", "energy_above_hull_meV_per_atom": 11, "magnetic_order": "none"}, "notes_on_the_results": {"notes": ["Without the coupling, neither edge is a threefold level that lies clear of the other bands, so no split-off energy is given.", "Spins at the valence edge: the band's two branches lie 9.9 meV apart. The edge is a valley away from the k-points at which time reversal makes them meet, so it has no linear coefficient.", "Spins at the conduction edge: the band's two branches lie within 1 meV of each other. At Γ the level is fourfold, or nearly, so no one linear coefficient describes it."]}, "run_times": {"this_property": ["r²SCAN+SOC single point with band energies (48 atoms, 16 k-points, with a search for the band edges over many further k-points): 3.3 min on 16 vCPUs (AMD EPYC)."]}}